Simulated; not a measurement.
{"material": "amorphous SiO₂/largely crystalline HfO₂ with an oxide layer of 50% Lu and 50% Mg", "family": "dipole layers between amorphous silica and largely crystalline hafnia", "design": {"dopant": "Mg", "codopant": "Lu", "share": 50}, "added_cations_1e14_per_cm2": {"Lu": 3.63, "Mg": 3.63}, "method": "Learned potentials made this structure. NEP89 quenched the two films, and PET-MAD relaxed them, and then, with every mass set to 25 u, melted the middle of the stack at 5000 K, held it at 3200 K for 4.5 ps, cooled it to 1400 K in 9 ps and then to 100 K, and relaxed it. r²SCAN at 500 eV (PAW, Γ point, dipole correction) then relaxed it for up to 12 steps, towards 0.12 eV/Å. Atoms tagged 0 stayed where the potentials put them, and those tagged 2 moved as one body. The undoped stacks' and crystalline oxides' values were calculated beforehand in the DFT code, with the same PAW files. A threshold shift is the vacuum step of a blank, which is the same stack with a layer of HfO₂, less this stack's.", "check_against_measurements": "This method missed its check: for six elements, differences between mean shifts were 0.32 V off, where 0.25 was allowed and predicting no change gives 0.44. That supports a large change's direction, and not its size. The other quantities are unchecked. No measured shift was compared for Lu.", "limits": "There is no silicon channel, gate metal or fixed charge, and the layer was put at the interface by hand. The potentials have no explicit long-range electrostatics. PET-MAD's energies favour large dipoles more than r²SCAN's do, so it probably exaggerates differences between layers. The slab's free faces can set its gap. The melt's height is fixed by an assumed volume for each oxide, which the added thickness mostly repeats.", "note": "This is one small glass. Its step scatters from glass to glass by 0.6 to 1.2 V, depending on the layer, so only the mean of many is a prediction. A state's shares are as the DFT code divides it among the atoms, and another division would give other shares.", "zero_of_the_shifts": "The blank only adds HfO₂ to HfO₂, which should shift nothing, yet its vacuum step lies 0.26 ± 0.05 V from that of the stack with no layer, for an unknown cause. So the zero of these shifts is unsure by about that much, and those from the blank were mostly more negative than the measured ones.", "threshold_shift_of_all_cells_V": {"mean": -0.289, "standard_error": 0.077, "cells": 128, "mean_from_the_stack_with_no_layer": -0.025}, "r2SCAN": {"vacuum_step_hafnia_less_silica_eV": -2.39, "slab_gap_eV": 3.526, "highest_filled_state_shares": {"Si": 0.04, "O": 0.94, "Hf": 0.0, "Lu": 0.0, "Mg": 0.01}, "lowest_empty_state_shares": {"Si": 0.0, "O": 0.45, "Hf": 0.54, "Lu": 0.0, "Mg": 0.01}, "threshold_shift_V": 0.298, "largest_force_left_eV_per_angstrom": 0.081, "dopants": {"Lu": {"effective_coordination_number": 5.37, "oxygen_bond_angstrom": 2.217, "share_of_its_oxygens_on_Si": 0.39, "share_of_its_oxygens_on_Hf": 0.67}, "Mg": {"effective_coordination_number": 3.83, "oxygen_bond_angstrom": 1.974, "share_of_its_oxygens_on_Si": 0.57, "share_of_its_oxygens_on_Hf": 0.64}}, "Si_O_Si_bridges": 40, "oxygens_on_one_Si": 16, "O_O_bonds": 0}, "structure_from_the_learned_potentials": {"cell_angstrom": [10.5, 10.5, 29.0], "elements": "Si O Si Si Si O O O O Si O O Si O O O O O Si O O Si O O Si Si O Si O Si O O O O Si O O Si O Si O O O Si Si O Si Si Si O Si O O O Si O O O O O O O O Si O O O O O Si O O O Hf Hf Hf Hf Hf Hf O Hf O Hf O O O O O Hf Hf O O O O Hf O O O Hf O O O O O Hf O O O O Hf Hf Hf Hf O O O O O O O O Hf O Hf O O O Hf O O O O Hf O O O O Hf O Hf O O Hf O Lu Mg O O O O Lu Lu O Lu O Mg O Mg O O Mg O", "tags": "111101100011101111100011001001100010010001111001001111000110010000110111121221211111212122211222211112121211212212112211112112211122112222221222111111111111111111", "positions_angstrom": [[8.996, 8.77, 12.017], [10.484, 9.432, 11.953], [6.273, 9.421, 11.248], [2.676, 7.916, 9.529], [8.864, 7.868, 6.573], [9.053, 8.869, 16.548], [1.995, 7.696, 10.982], [5.533, 2.681, 6.91], [7.373, 4.471, 6.27], [2.384, 2.802, 9.126], [8.817, 8.012, 13.453], [9.151, 3.778, 10.469], [4.686, 5.108, 12.271], [10.433, 10.126, 8.801], [2.314, 2.559, 17.322], [8.781, 1.217, 9.993], [8.988, 7.817, 10.696], [3.254, 1.609, 9.874], [7.84, 7.469, 9.608], [9.747, 3.645, 5.621], [7.304, 3.575, 8.714], [9.928, 2.061, 6.002], [7.747, 9.8, 11.825], [2.187, 2.528, 12.445], [4.35, 5.27, 9.03], [6.373, 3.944, 7.421], [3.353, 9.39, 9.554], [0.784, 9.171, 7.789], [3.167, 4.187, 8.911], [5.213, 7.827, 13.701], [3.87, 0.461, 17.357], [6.188, 0.344, 5.892], [8.029, 0.079, 7.737], [1.421, 7.861, 8.475], [0.945, 3.214, 11.682], [2.064, 2.247, 7.663], [4.922, 0.519, 8.244], [3.351, 1.693, 16.396], [10.311, 8.581, 6.652], [8.949, 4.845, 6.403], [3.718, 6.763, 9.11], [7.449, 1.648, 15.075], [5.095, 3.737, 13.054], [8.478, 4.542, 9.25], [4.174, 0.294, 9.64], [1.906, 10.106, 7.106], [2.13, 1.106, 6.529], [8.843, 2.32, 11.174], [5.07, 1.144, 6.744], [5.334, 5.141, 7.762], [2.919, 7.792, 15.709], [0.544, 4.927, 17.569], [5.38, 0.146, 10.714], [7.696, 5.872, 9.722], [7.746, 10.481, 6.131], [3.649, 1.097, 5.946], [9.071, 6.394, 5.898], [4.926, 5.096, 10.625], [7.57, 2.356, 12.042], [9.815, 1.931, 7.631], [0.899, 1.515, 5.531], [1.607, 8.682, 15.945], [9.45, 4.824, 7.96], [9.256, 0.728, 8.569], [8.181, 7.773, 8.058], [7.981, 8.925, 5.691], [5.599, 6.316, 13.102], [10.263, 2.075, 12.028], [8.751, 1.072, 5.414], [1.455, 8.654, 12.17], [6.509, 8.287, 10.078], [1.146, 3.148, 10.069], [8.314, 1.65, 19.925], [7.058, 9.142, 23.157], [8.466, 7.707, 18.227], [8.808, 6.558, 22.058], [5.306, 1.306, 22.055], [3.498, 7.222, 18.865], [5.306, 6.555, 22.059], [6.267, 7.996, 14.941], [7.579, 3.624, 19.763], [9.988, 6.104, 14.927], [6.592, 2.664, 16.487], [0.508, 4.632, 12.276], [1.805, 10.437, 23.526], [9.658, 3.742, 19.428], [0.061, 5.149, 21.579], [1.978, 6.447, 19.985], [0.057, 9.145, 23.158], [1.806, 6.556, 22.062], [0.054, 10.398, 21.574], [2.51, 9.037, 19.277], [1.831, 3.779, 19.635], [3.555, 10.394, 21.571], [0.057, 3.892, 23.16], [7.058, 2.419, 21.768], [1.804, 2.743, 23.583], [5.302, 0.722, 19.922], [0.209, 5.543, 19.418], [3.476, 5.389, 18.006], [8.756, 6.253, 19.804], [8.808, 7.994, 23.585], [0.042, 7.703, 18.633], [5.306, 10.435, 23.528], [7.157, 0.041, 19.337], [0.058, 7.675, 21.767], [4.622, 2.721, 16.107], [10.28, 10.356, 14.658], [8.805, 10.435, 23.532], [3.446, 0.264, 19.323], [8.808, 1.307, 22.057], [3.557, 9.142, 23.156], [0.319, 9.549, 19.459], [1.807, 7.996, 23.586], [6.653, 8.78, 18.288], [7.396, 4.266, 15.087], [7.059, 10.392, 21.572], [3.556, 7.668, 21.77], [4.924, 6.42, 19.922], [7.134, 0.973, 17.551], [3.961, 7.989, 16.998], [3.763, 4.378, 19.687], [0.056, 2.426, 21.765], [10.334, 8.377, 15.039], [2.839, 1.322, 14.919], [7.058, 7.669, 21.768], [8.804, 5.184, 23.529], [1.419, 5.561, 13.775], [8.814, 9.361, 19.609], [3.165, 5.426, 12.715], [5.307, 2.743, 23.582], [3.553, 5.142, 21.576], [0.563, 2.5, 18.477], [5.511, 3.465, 19.625], [7.054, 5.143, 21.574], [3.556, 2.42, 21.768], [5.305, 5.184, 23.532], [3.555, 3.891, 23.159], [8.808, 2.743, 23.585], [1.804, 1.308, 22.054], [8.041, 6.392, 16.807], [5.307, 7.994, 23.582], [7.057, 3.89, 23.157], [1.807, 5.186, 23.538], [7.731, 6.4, 14.649], [6.87, 2.977, 13.601], [5.413, 8.819, 12.472], [0.051, 0.442, 18.129], [1.755, 1.108, 19.895], [7.526, 3.843, 17.818], [9.269, 4.56, 16.43], [9.085, 0.632, 16.265], [9.912, 2.539, 16.778], [1.305, 0.829, 13.46], [2.488, 6.268, 15.55], [3.372, 3.098, 13.884], [1.838, 3.956, 14.828], [2.268, 4.614, 16.622], [2.389, 9.886, 12.514], [3.796, 8.172, 14.384], [5.687, 8.822, 16.616], [1.126, 7.66, 13.425]]}, "structure_after_r2SCAN": {"cell_angstrom": [10.5, 10.5, 29.0], "elements": "Si O Si Si Si O O O O Si O O Si O O O O O Si O O Si O O Si Si O Si O Si O O O O Si O O Si O Si O O O Si Si O Si Si Si O Si O O O Si O O O O O O O O Si O O O O O Si O O O Hf Hf Hf Hf Hf Hf O Hf O Hf O O O O O Hf Hf O O O O Hf O O O Hf O O O O O Hf O O O O Hf Hf Hf Hf O O O O O O O O Hf O Hf O O O Hf O O O O Hf O O O O Hf O Hf O O Hf O Lu Mg O O O O Lu Lu O Lu O Mg O Mg O O Mg O", "tags": "111101100011101111100011001001100010010001111001001111000110010000110111121221211111212122211222211112121211212212112211112112211122112222221222111111111111111111", "positions_angstrom": [[9.016, 8.779, 11.983], [10.512, 9.438, 11.92], [6.296, 9.447, 11.224], [2.681, 7.919, 9.514], [8.864, 7.868, 6.573], [9.035, 8.824, 16.486], [2.01, 7.679, 10.968], [5.533, 2.681, 6.91], [7.373, 4.471, 6.27], [2.384, 2.802, 9.126], [8.838, 7.994, 13.402], [9.126, 3.784, 10.477], [4.678, 5.106, 12.23], [10.433, 10.126, 8.801], [2.366, 2.498, 17.233], [8.776, 1.208, 9.99], [9.012, 7.834, 10.663], [3.248, 1.61, 9.878], [7.845, 7.472, 9.599], [9.747, 3.645, 5.621], [7.304, 3.575, 8.714], [9.928, 2.061, 6.002], [7.774, 9.818, 11.806], [2.149, 2.518, 12.368], [4.35, 5.27, 9.03], [6.373, 3.944, 7.421], [3.354, 9.395, 9.556], [0.784, 9.171, 7.789], [3.167, 4.187, 8.911], [5.23, 7.816, 13.646], [3.922, 0.39, 17.214], [6.188, 0.344, 5.892], [8.029, 0.079, 7.737], [1.421, 7.861, 8.475], [0.899, 3.21, 11.627], [2.064, 2.247, 7.663], [4.922, 0.519, 8.244], [3.379, 1.634, 16.277], [10.311, 8.581, 6.652], [8.949, 4.845, 6.403], [3.718, 6.763, 9.11], [7.446, 1.606, 14.979], [5.067, 3.728, 13.004], [8.473, 4.549, 9.245], [4.174, 0.3, 9.638], [1.906, 10.106, 7.106], [2.13, 1.106, 6.529], [8.803, 2.321, 11.15], [5.07, 1.144, 6.744], [5.334, 5.141, 7.762], [2.935, 7.774, 15.629], [0.578, 4.847, 17.451], [5.386, 0.168, 10.713], [7.698, 5.878, 9.736], [7.746, 10.481, 6.131], [3.649, 1.097, 5.946], [9.071, 6.394, 5.898], [4.95, 5.093, 10.602], [7.509, 2.314, 11.986], [9.815, 1.931, 7.631], [0.899, 1.515, 5.531], [1.629, 8.669, 15.894], [9.45, 4.824, 7.96], [9.256, 0.728, 8.569], [8.181, 7.773, 8.058], [7.981, 8.925, 5.691], [5.605, 6.303, 13.055], [10.215, 2.089, 12.022], [8.751, 1.072, 5.414], [1.478, 8.647, 12.139], [6.525, 8.308, 10.065], [1.105, 3.132, 10.021], [8.352, 1.583, 19.795], [7.1, 9.069, 23.023], [8.455, 7.635, 18.135], [8.85, 6.485, 21.924], [5.348, 1.233, 21.921], [3.561, 7.152, 18.741], [5.348, 6.482, 21.925], [6.276, 7.984, 14.894], [7.634, 3.58, 19.633], [10.0, 6.079, 14.858], [6.601, 2.625, 16.386], [0.487, 4.634, 12.22], [1.847, 10.364, 23.392], [9.695, 3.668, 19.301], [0.103, 5.076, 21.444], [2.026, 6.381, 19.851], [0.099, 9.072, 23.024], [1.848, 6.483, 21.928], [0.096, 10.325, 21.439], [2.549, 8.969, 19.152], [1.861, 3.721, 19.522], [3.597, 10.32, 21.437], [0.099, 3.819, 23.025], [7.1, 2.346, 21.633], [1.846, 2.67, 23.449], [5.329, 0.636, 19.798], [0.253, 5.479, 19.281], [3.524, 5.335, 17.882], [8.781, 6.168, 19.696], [8.85, 7.92, 23.451], [0.055, 7.617, 18.516], [5.348, 10.362, 23.394], [7.186, -0.024, 19.216], [0.1, 7.602, 21.633], [4.64, 2.664, 15.975], [10.269, 10.295, 14.588], [8.847, 10.362, 23.398], [3.474, 0.194, 19.181], [8.85, 1.234, 21.923], [3.599, 9.069, 23.022], [0.343, 9.458, 19.323], [1.849, 7.923, 23.452], [6.642, 8.712, 18.21], [7.405, 4.23, 14.996], [7.101, 10.319, 21.438], [3.598, 7.595, 21.636], [4.976, 6.353, 19.804], [7.125, 0.905, 17.435], [4.002, 7.96, 16.897], [3.79, 4.303, 19.552], [0.098, 2.353, 21.63], [10.354, 8.327, 15.003], [2.817, 1.285, 14.82], [7.1, 7.596, 21.634], [8.846, 5.111, 23.395], [1.41, 5.552, 13.704], [8.844, 9.296, 19.502], [3.159, 5.434, 12.654], [5.349, 2.67, 23.448], [3.595, 5.068, 21.442], [0.597, 2.423, 18.358], [5.542, 3.385, 19.486], [7.096, 5.07, 21.44], [3.598, 2.346, 21.634], [5.347, 5.111, 23.398], [3.598, 3.818, 23.025], [8.85, 2.67, 23.451], [1.846, 1.235, 21.92], [8.068, 6.309, 16.734], [5.349, 7.921, 23.448], [7.099, 3.817, 23.023], [1.849, 5.112, 23.404], [7.726, 6.379, 14.586], [6.824, 2.954, 13.534], [5.449, 8.824, 12.444], [0.065, 0.371, 18.021], [1.806, 1.049, 19.763], [7.58, 3.774, 17.698], [9.308, 4.484, 16.296], [9.066, 0.579, 16.157], [9.949, 2.465, 16.661], [1.253, 0.804, 13.367], [2.487, 6.254, 15.484], [3.348, 3.068, 13.784], [1.821, 3.932, 14.74], [2.306, 4.572, 16.513], [2.417, 9.871, 12.49], [3.8, 8.148, 14.299], [5.697, 8.886, 16.528], [1.134, 7.653, 13.389]]}, "run_times": ["melt and quench of 2 cells with the learned potential PET-MAD, 64 runs (162 atoms): 2,270 to 4,951 s each on 4 vCPUs (AMD EPYC, Intel Xeon).", "r²SCAN relaxation, 128 runs (162 atoms): 87 to 965 s each on 16 vCPUs (AMD EPYC, Intel Xeon).", "HSE06 single point, 4 runs (162 atoms): 624 to 1,263 s each on 16 vCPUs (AMD EPYC, Intel Xeon)."]}